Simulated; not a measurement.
{"material": "amorphous Pb₄₂Ge₂₅Bi₂₁Nb₁₂ oxide", "nominal_atomic_percent": {"Bi": 8.28, "Ge": 9.86, "Nb": 4.73, "O": 60.55, "Pb": 16.57}, "how_its_cells_were_made": "The learned potential PET-MAD-S 1.6 cooled 6 melts of about 102 atoms (starting temperature 3600 to 4200 K) at 80 to 92 K/ps, with its pressure corrected to DFT's, to 45% of their starting temperature, and then to 300 K in a few ps. VASP, in r²SCAN+rVV10 without spin, then relaxed each glass's atoms and volume at 0 K. Springs kept the hot anions from pairing. So fast a quench leaves more disorder than a real glass has, and the composition may really crystallise or unmix.", "cell": "Number 3 of 6. One cell's values scatter about the glass's.", "atoms_in_the_cell": {"Bi": 9, "Ge": 10, "Nb": 5, "O": 63, "Pb": 17}, "structure": {"method": "A learned potential's quench, last relaxed in r²SCAN+rVV10 by our DFT code.", "cubic_cell_side_angstrom": 12.097, "positions_angstrom": {"Bi": [[1.39, 8.48, 6.7], [6.18, 8.18, 0.78], [5.6, 7.17, 7.22], [1.42, 11.29, 1.71], [7.79, 11.04, 2.75], [11.97, 4.33, 5.9], [8.37, 7.21, 3.39], [2.89, 0.9, 11.15], [10.0, 9.81, 0.11]], "Ge": [[4.38, 9.97, 6.69], [9.37, 3.4, 8.06], [7.11, 9.73, 6.0], [3.3, 3.28, 6.57], [1.13, 3.99, 11.88], [5.3, 5.86, 10.55], [11.23, 4.82, 2.93], [5.48, 2.11, 4.41], [2.52, 0.48, 7.66], [2.74, 6.03, 5.1]], "Nb": [[10.53, 6.11, 0.39], [0.18, 11.71, 5.74], [8.66, 0.72, 10.14], [8.98, 9.92, 8.54], [8.37, 3.88, 4.53]], "O": [[8.87, 2.6, 3.44], [9.85, 2.0, 10.75], [4.66, 8.85, 8.12], [4.67, 12.05, 10.42], [5.56, 4.14, 10.35], [10.97, 3.97, 8.36], [7.38, 11.39, 9.12], [11.5, 10.44, 1.48], [6.39, 7.51, 2.73], [5.93, 0.56, 3.71], [3.32, 1.99, 8.0], [1.75, 8.7, 8.75], [1.53, 3.4, 6.76], [3.7, 6.52, 10.17], [9.96, 11.38, 9.36], [5.87, 10.99, 6.46], [3.3, 6.73, 3.58], [0.13, 5.44, 11.69], [3.43, 4.43, 5.07], [0.18, 10.51, 7.13], [2.84, 9.78, 5.84], [5.83, 6.07, 0.12], [1.59, 8.75, 2.52], [9.05, 6.44, 1.59], [1.9, 3.77, 10.3], [0.55, 1.08, 2.15], [3.19, 7.04, 6.49], [1.79, 0.58, 6.07], [10.62, 4.14, 1.43], [7.47, 8.46, 7.24], [6.76, 2.97, 5.25], [5.05, 2.93, 2.91], [7.27, 5.28, 3.81], [0.27, 10.74, 4.22], [3.42, 0.87, 1.17], [11.84, 6.32, 2.27], [5.42, 8.74, 5.65], [1.67, 11.33, 11.65], [2.13, 4.11, 1.2], [9.37, 5.68, 11.11], [0.24, 2.47, 11.83], [10.98, 7.89, 0.07], [6.36, 6.69, 9.39], [4.15, 8.27, 1.12], [3.96, 4.51, 7.72], [7.65, 9.64, 4.33], [9.05, 1.66, 8.13], [10.86, 0.77, 5.81], [10.38, 8.83, 8.27], [1.47, 0.15, 9.0], [8.32, 11.83, 11.74], [8.78, 9.34, 1.77], [0.98, 6.08, 5.32], [8.29, 8.96, 10.03], [4.22, 2.02, 5.64], [9.09, 3.76, 6.34], [3.74, 11.29, 7.81], [9.97, 5.16, 4.15], [7.13, 1.8, 10.15], [6.11, 10.57, 1.68], [8.57, 10.66, 6.7], [0.2, 3.73, 3.8], [8.18, 4.27, 9.03]], "Pb": [[3.87, 9.07, 3.27], [2.14, 5.42, 8.84], [8.79, 6.75, 9.17], [7.79, 3.74, 11.33], [5.17, 5.29, 2.59], [2.06, 6.89, 1.35], [12.04, 2.24, 9.53], [6.04, 3.55, 8.27], [11.62, 8.79, 3.16], [2.21, 2.52, 2.83], [10.72, 1.8, 1.19], [5.64, 0.52, 8.34], [0.23, 10.38, 9.55], [3.49, 8.88, 10.09], [8.66, 0.77, 6.03], [5.58, 1.11, 1.46], [6.41, 10.65, 11.02]]}}, "density": {"method": "The volume that VASP's r²SCAN+rVV10 gave after the learned potential's quench.", "known_error": "It was 4% from the measured density (root mean square) in 45 oxide glasses and dense films.", "g_per_cm3": 7.13}, "thermal_conductivity": {"method": "Calculated by the harmonic theory of Allen and Feldman, in r²SCAN+rVV10 without spin, by our plane-wave PAW DFT code. That relaxed the cell's atoms again at its volume, to 0.003 eV/Å, and found its force constants by perturbation theory, at 500 eV and Γ. They were interpolated to 4×4×4 wavevectors, with the long-ranged forces of the Born charges. A mode's diffusivity sums its couplings to the others by the heat flux, and we gave that sum's delta function a Gaussian's standard deviation of 0.8 meV, which is four spacings of the lower half of the modes. The modes have Bose–Einstein statistics, and the structure is frozen at every temperature. Anharmonicity, the long free paths of sound waves, any electrons' heat and a film's interfaces are left out.", "known_error": "It usually reads low, and it failed its check on films. For about 55 bulk oxide glasses at room temperature, it gave a median 0.8 of the measured value, and 0.65 to 1.1 for eight in ten. About a quarter of those were measured as diffusivities, which we multiplied by our own heat capacities. For 19 oxide and nitride films the median was 0.8 too, but that range was 0.5 to 1.6, and it predicted the changes between one laboratory's films no better than assuming none. In–Zn and In–Ga–Zn oxides read 0.45 to 0.75, and no oxide of Hf or Zr could be checked. Other temperatures are nearly unchecked, and the cold values can be much lower still, as Si₃N₄'s was at 100 K.", "at_300_k_w_per_m_k": 0.422, "along_x_y_and_z_at_300_k_w_per_m_k": [0.434, 0.451, 0.38], "by_temperature_w_per_m_k": {"100 K": 0.256, "150 K": 0.321, "200 K": 0.367, "250 K": 0.399, "300 K": 0.422, "400 K": 0.45, "500 K": 0.466, "600 K": 0.475}}, "dielectric_response": {"method": "Perturbation theory in r²SCAN+rVV10 by our DFT code, on a shifted 2×2×2 mesh, with the ions' part from the harmonic modes at Γ. One soft mode can dominate that part in a cell.", "known_error": "These weren't themselves checked against measurements. In 356 oxide cells both constants were a median 2% above those of a method in VASP, whose static constant erred by about 25% against measured oxides. That one was 1.6 to 1.8 times too high for five of nine films with much La or Zr, and only 0.4 to 0.6 of the four highest measured constants, those of Nb₂O₅, SrTa₂O₆, LaLuO₃ and a bismuth borate.", "electronic_dielectric_constant": 4.55, "static_dielectric_constant": 21.6, "mean_born_charges_e": {"Bi": 3.8, "Ge": 3.56, "Nb": 5.37, "O": -2.35, "Pb": 3.04}}, "run_times": ["r²SCAN+rVV10 relaxation, perturbation theory with a field and Allen–Feldman sums in our DFT code (104 atoms): 922 s on 16 vCPUs (AMD EPYC)."]}